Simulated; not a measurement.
{"material": "amorphous SiO₂/largely crystalline HfO₂ with an oxide layer of Sn", "family": "dipole layers between amorphous silica and largely crystalline hafnia", "design": {"dopant": "Sn", "codopant": null, "share": 50}, "added_cations_1e14_per_cm2": {"Sn": 7.26}, "method": "Learned potentials made this structure. NEP89 quenched the two films, and PET-MAD relaxed them, and then, with every mass set to 25 u, melted the middle of the stack at 5000 K, held it at 3200 K for 4.5 ps, cooled it to 1400 K in 9 ps and then to 100 K, and relaxed it. r²SCAN at 500 eV (PAW, Γ point, dipole correction) then relaxed it for up to 12 steps, towards 0.12 eV/Å. Atoms tagged 0 stayed where the potentials put them, and those tagged 2 moved as one body. The undoped stacks' and crystalline oxides' values were calculated beforehand in the DFT code, with the same PAW files. A threshold shift is the vacuum step of a blank, which is the same stack with a layer of HfO₂, less this stack's.", "check_against_measurements": "This method missed its check: for six elements, differences between mean shifts were 0.32 V off, where 0.25 was allowed and predicting no change gives 0.44. That supports a large change's direction, and not its size. The other quantities are unchecked. No measured shift was compared for Sn.", "limits": "There is no silicon channel, gate metal or fixed charge, and the layer was put at the interface by hand. The potentials have no explicit long-range electrostatics. PET-MAD's energies favour large dipoles more than r²SCAN's do, so it probably exaggerates differences between layers. The slab's free faces can set its gap. The melt's height is fixed by an assumed volume for each oxide, which the added thickness mostly repeats.", "note": "This is one small glass. Its step scatters from glass to glass by 0.6 to 1.2 V, depending on the layer, so only the mean of many is a prediction. A state's shares are as the DFT code divides it among the atoms, and another division would give other shares.", "zero_of_the_shifts": "The blank only adds HfO₂ to HfO₂, which should shift nothing, yet its vacuum step lies 0.26 ± 0.05 V from that of the stack with no layer, for an unknown cause. So the zero of these shifts is unsure by about that much, and those from the blank were mostly more negative than the measured ones. This layer's mean shift is negative from the blank and positive from the stack with no layer, so the calculation doesn't show which way it moves a threshold.", "threshold_shift_of_all_cells_V": {"mean": -0.005, "standard_error": 0.066, "cells": 121, "mean_from_the_stack_with_no_layer": 0.246}, "r2SCAN": {"vacuum_step_hafnia_less_silica_eV": -2.206, "slab_gap_eV": 2.906, "highest_filled_state_shares": {"O": 0.96, "Si": 0.04, "Hf": 0.0, "Sn": 0.0}, "lowest_empty_state_shares": {"O": 0.58, "Si": 0.02, "Hf": 0.04, "Sn": 0.36}, "threshold_shift_V": 0.345, "largest_force_left_eV_per_angstrom": 0.096, "dopants": {"Sn": {"effective_coordination_number": 4.64, "oxygen_bond_angstrom": 1.999, "share_of_its_oxygens_on_Si": 0.33, "share_of_its_oxygens_on_Hf": 0.53}}, "Si_O_Si_bridges": 43, "oxygens_on_one_Si": 10, "O_O_bonds": 0}, "structure_from_the_learned_potentials": {"cell_angstrom": [10.5, 10.5, 29.0], "elements": "O O O O Si O Si O O O O O Si O O Si Si Si O Si Si O O O Si O Si O O Si O O O Si O O O O O Si Si O O Si O O O O O Si Si O O O O O O Si Si O Si O O O Si Si O O Si O O Si O Hf Hf O O O O O O O O O O O O Hf O O Hf Hf O O O Hf Hf O O Hf O Hf Hf O Hf Hf Hf Hf O O Hf O Hf O O O O O O O O O O Hf O O O O Hf Hf Hf Hf O O O O Hf O Hf O O Hf O O O O O Sn O O O Sn O O Sn Sn Sn O O Sn O Sn O O O O Sn O", "tags": "010011110010000101000110111100010010000011101100100010111111000110101101212112222211122112221222111211121121112222121111211121222112122222212111111111111111111111111111", "positions_angstrom": [[7.958, 3.794, 7.472], [5.792, 8.614, 10.005], [5.118, 6.359, 5.172], [9.864, 5.05, 5.922], [4.398, 9.499, 10.351], [0.946, 3.069, 9.781], [3.234, 5.275, 9.943], [1.85, 5.253, 10.842], [9.252, 0.925, 7.624], [0.346, 1.408, 5.491], [8.008, 4.297, 16.695], [6.62, 9.999, 7.486], [1.799, 3.466, 8.435], [5.679, 4.941, 7.261], [5.818, 0.955, 5.313], [9.387, 3.779, 12.793], [1.825, 1.175, 6.168], [8.037, 6.255, 11.794], [1.164, 7.209, 6.379], [4.845, 2.131, 5.864], [5.746, 4.946, 5.628], [6.349, 3.655, 9.543], [5.43, 2.842, 11.895], [1.703, 10.051, 6.174], [1.467, 3.711, 11.201], [4.767, 0.038, 11.501], [7.731, 8.076, 14.287], [4.586, 5.224, 10.77], [5.318, 7.782, 7.502], [0.31, 5.913, 6.953], [3.46, 8.271, 5.827], [2.863, 3.224, 11.761], [8.858, 8.914, 8.653], [5.643, 9.071, 8.435], [3.026, 8.681, 10.684], [2.117, 8.838, 8.253], [7.311, 4.863, 5.164], [4.976, 3.59, 5.112], [1.847, 2.175, 7.456], [2.095, 8.552, 6.654], [9.576, 7.525, 9.266], [0.41, 3.508, 12.382], [8.326, 0.838, 10.037], [9.296, 1.217, 5.994], [0.367, 4.336, 16.487], [3.253, 3.96, 8.957], [4.357, 10.012, 8.753], [9.771, 6.56, 7.979], [8.621, 6.83, 10.388], [6.4, 3.652, 7.945], [5.002, 7.804, 5.902], [8.697, 2.614, 5.418], [0.568, 7.65, 9.929], [8.28, 0.032, 5.445], [0.187, 10.358, 9.92], [9.926, 0.824, 12.189], [3.009, 6.634, 9.118], [9.299, 0.009, 9.009], [8.46, 1.218, 11.617], [9.166, 5.37, 12.617], [6.719, 10.214, 5.849], [3.318, 1.574, 5.59], [5.481, 2.404, 7.374], [0.583, 9.005, 12.355], [0.634, 10.438, 11.534], [8.514, 4.124, 5.976], [2.026, 0.673, 11.767], [6.064, 8.851, 5.224], [5.787, 4.139, 10.999], [9.007, 9.087, 14.445], [1.253, 4.799, 7.686], [2.122, 7.919, 9.556], [6.23, 2.516, 22.064], [8.621, 9.525, 19.783], [7.695, 2.514, 23.457], [10.032, 9.44, 18.251], [5.248, 4.084, 16.341], [0.977, 6.017, 22.067], [0.978, 9.521, 22.064], [0.98, 2.52, 22.074], [8.953, 9.53, 21.866], [3.741, 7.77, 23.823], [9.961, 1.37, 16.053], [2.112, 9.112, 15.03], [2.3, 4.248, 20.084], [6.548, 4.262, 23.886], [3.704, 9.531, 21.868], [0.69, 0.642, 18.308], [4.801, 0.646, 20.135], [3.74, 4.268, 23.834], [5.117, 7.765, 22.358], [7.7, 6.013, 23.456], [2.041, 9.308, 17.996], [1.303, 7.769, 23.876], [8.956, 2.517, 21.875], [5.111, 0.767, 22.356], [3.138, 9.983, 16.432], [7.503, 0.771, 20.039], [5.255, 2.612, 18.536], [10.362, 0.77, 22.359], [2.695, 3.204, 17.869], [6.078, 4.548, 18.101], [3.386, 9.528, 19.774], [6.553, 7.764, 23.882], [3.438, 6.024, 19.785], [6.05, 0.7, 18.457], [7.7, 9.518, 23.453], [3.605, 2.659, 19.721], [7.165, 9.445, 18.227], [2.322, 0.862, 19.534], [2.45, 6.017, 23.453], [6.227, 9.516, 22.068], [2.448, 2.518, 23.461], [8.987, 4.268, 23.83], [2.575, 3.012, 14.773], [1.296, 0.767, 23.885], [7.84, 6.833, 15.33], [7.593, 4.145, 19.586], [2.239, 7.846, 20.077], [6.801, 1.689, 15.073], [8.987, 0.766, 23.831], [10.068, 7.705, 20.212], [4.832, 4.417, 20.159], [8.606, 5.983, 19.767], [6.544, 0.767, 23.882], [10.397, 2.505, 18.451], [3.738, 0.77, 23.83], [1.299, 4.271, 23.888], [10.365, 7.77, 22.354], [8.736, 2.437, 19.71], [0.804, 7.73, 18.631], [10.364, 4.266, 22.362], [7.551, 7.767, 20.148], [8.954, 6.019, 21.87], [8.992, 7.771, 23.823], [3.707, 6.014, 21.87], [2.449, 9.521, 23.451], [3.705, 2.522, 21.876], [5.112, 4.263, 22.361], [1.987, 6.098, 18.286], [6.228, 6.012, 22.071], [0.932, 4.341, 18.539], [4.772, 7.845, 20.25], [0.264, 6.974, 15.461], [7.363, 0.358, 12.382], [4.639, 0.895, 16.711], [6.882, 5.166, 11.625], [8.262, 2.44, 16.025], [4.589, 9.304, 18.076], [9.462, 3.402, 14.41], [4.79, 6.201, 18.249], [0.389, 8.547, 14.249], [1.911, 1.02, 16.607], [8.374, 2.827, 11.969], [0.77, 2.703, 15.403], [3.896, 2.712, 16.258], [3.775, 1.61, 12.194], [7.654, 7.493, 12.759], [10.074, 0.678, 20.173], [6.061, 7.803, 18.661], [4.293, 0.94, 14.032], [9.307, 5.773, 16.157], [9.931, 6.12, 18.134], [10.08, 4.38, 20.172], [7.289, 6.276, 18.15], [7.73, 1.835, 17.876], [6.161, 0.31, 13.863], [6.379, 8.979, 14.572]]}, "structure_after_r2SCAN": {"cell_angstrom": [10.5, 10.5, 29.0], "elements": "O O O O Si O Si O O O O O Si O O Si Si Si O Si Si O O O Si O Si O O Si O O O Si O O O O O Si Si O O Si O O O O O Si Si O O O O O O Si Si O Si O O O Si Si O O Si O O Si O Hf Hf O O O O O O O O O O O O Hf O O Hf Hf O O O Hf Hf O O Hf O Hf Hf O Hf Hf Hf Hf O O Hf O Hf O O O O O O O O O O Hf O O O O Hf Hf Hf Hf O O O O Hf O Hf O O Hf O O O O O Sn O O O Sn O O Sn Sn Sn O O Sn O Sn O O O O Sn O", "tags": "010011110010000101000110111100010010000011101100100010111111000110101101212112222211122112221222111211121121112222121111211121222112122222212111111111111111111111111111", "positions_angstrom": [[7.958, 3.794, 7.472], [5.802, 8.627, 10.01], [5.118, 6.359, 5.172], [9.864, 5.05, 5.922], [4.408, 9.5, 10.347], [0.93, 3.111, 9.787], [3.23, 5.299, 9.911], [1.849, 5.314, 10.809], [9.252, 0.925, 7.624], [0.346, 1.408, 5.491], [7.822, 4.718, 16.443], [6.62, 9.999, 7.486], [1.799, 3.466, 8.435], [5.679, 4.941, 7.261], [5.818, 0.955, 5.313], [9.29, 3.95, 12.625], [1.825, 1.175, 6.168], [7.933, 6.378, 11.711], [1.164, 7.209, 6.379], [4.845, 2.131, 5.864], [5.746, 4.946, 5.628], [6.334, 3.661, 9.549], [5.386, 2.854, 11.895], [1.703, 10.051, 6.174], [1.434, 3.795, 11.189], [4.768, 0.079, 11.485], [7.575, 8.364, 14.058], [4.556, 5.227, 10.772], [5.318, 7.782, 7.502], [0.31, 5.913, 6.953], [3.46, 8.271, 5.827], [2.799, 3.292, 11.807], [8.858, 8.914, 8.653], [5.643, 9.071, 8.435], [3.044, 8.668, 10.684], [2.117, 8.838, 8.253], [7.311, 4.863, 5.164], [4.976, 3.59, 5.112], [1.847, 2.175, 7.456], [2.095, 8.552, 6.654], [9.578, 7.536, 9.241], [0.352, 3.681, 12.366], [8.277, 0.831, 9.975], [9.296, 1.217, 5.994], [0.172, 4.748, 16.207], [3.25, 3.956, 8.965], [4.357, 10.012, 8.753], [9.771, 6.56, 7.979], [8.563, 6.852, 10.303], [6.4, 3.652, 7.945], [5.002, 7.804, 5.902], [8.697, 2.614, 5.418], [0.567, 7.656, 9.914], [8.28, 0.032, 5.445], [0.178, 10.425, 9.782], [9.955, 0.993, 12.046], [3.028, 6.652, 9.08], [9.257, 0.006, 8.96], [8.464, 1.345, 11.499], [9.091, 5.549, 12.55], [6.719, 10.214, 5.849], [3.318, 1.574, 5.59], [5.481, 2.404, 7.374], [0.498, 9.111, 12.148], [0.6, 10.544, 11.362], [8.514, 4.124, 5.976], [2.028, 0.712, 11.534], [6.064, 8.851, 5.224], [5.764, 4.159, 10.991], [8.842, 9.382, 14.216], [1.253, 4.799, 7.686], [2.127, 7.92, 9.55], [5.903, 3.112, 21.774], [8.323, 10.109, 19.497], [7.367, 3.11, 23.167], [9.733, 9.99, 17.959], [5.081, 4.644, 16.045], [0.65, 6.613, 21.778], [0.65, 10.117, 21.774], [0.652, 3.116, 21.784], [8.625, 10.126, 21.576], [3.414, 8.366, 23.533], [9.785, 1.801, 16.03], [1.829, 9.658, 14.809], [2.013, 4.825, 19.83], [6.22, 4.858, 23.596], [3.377, 10.127, 21.578], [0.369, 1.192, 17.967], [4.495, 1.228, 19.853], [3.412, 4.864, 23.544], [4.79, 8.361, 22.068], [7.372, 6.61, 23.166], [1.761, 9.916, 17.668], [0.975, 8.365, 23.586], [8.628, 3.114, 21.585], [4.784, 1.363, 22.066], [2.965, 10.575, 16.084], [7.199, 1.345, 19.814], [5.026, 3.221, 18.31], [10.034, 1.366, 22.069], [2.465, 3.825, 17.622], [5.85, 5.123, 17.822], [3.076, 10.137, 19.454], [6.225, 8.361, 23.592], [3.16, 6.609, 19.493], [5.77, 1.283, 18.202], [7.372, 10.114, 23.163], [3.327, 3.234, 19.448], [6.869, 10.025, 17.952], [2.037, 1.468, 19.208], [2.122, 6.613, 23.163], [5.899, 10.112, 21.778], [2.121, 3.114, 23.172], [8.66, 4.865, 23.54], [2.4, 3.524, 14.548], [0.968, 1.363, 23.595], [7.664, 7.159, 15.13], [7.329, 4.729, 19.304], [1.946, 8.454, 19.761], [6.613, 1.959, 14.929], [8.659, 1.362, 23.541], [9.781, 8.271, 19.9], [4.538, 5.02, 19.885], [8.34, 6.573, 19.485], [6.217, 1.363, 23.592], [10.15, 3.09, 18.261], [3.41, 1.366, 23.54], [0.971, 4.867, 23.598], [10.037, 8.366, 22.064], [8.456, 3.007, 19.45], [0.54, 8.314, 18.313], [10.036, 4.862, 22.072], [7.25, 8.348, 19.867], [8.627, 6.616, 21.58], [8.664, 8.367, 23.534], [3.379, 6.611, 21.58], [2.121, 10.118, 23.162], [3.377, 3.118, 21.586], [4.784, 4.859, 22.071], [1.718, 6.667, 18.019], [5.901, 6.609, 21.781], [0.662, 4.906, 18.302], [4.476, 8.437, 19.948], [0.143, 7.332, 15.282], [7.395, 0.561, 12.363], [4.38, 1.536, 16.544], [6.823, 5.224, 11.626], [8.056, 2.84, 15.817], [4.305, 9.864, 17.758], [9.26, 3.542, 14.223], [4.535, 6.765, 17.959], [0.222, 8.85, 14.052], [1.722, 1.611, 16.303], [8.378, 2.978, 11.72], [0.616, 3.073, 15.196], [3.671, 3.344, 16.064], [3.688, 1.642, 12.083], [7.531, 7.68, 12.573], [9.772, 1.23, 19.869], [5.782, 8.371, 18.375], [4.09, 0.959, 13.962], [9.148, 6.157, 15.91], [9.685, 6.626, 17.853], [9.793, 4.988, 19.918], [7.04, 6.854, 17.871], [7.493, 2.341, 17.661], [6.039, 0.571, 13.695], [6.222, 9.234, 14.353]]}, "run_times": ["melt and quench of 2 cells with the learned potential PET-MAD, 64 runs (168 atoms): 2,210 to 6,397 s each on 4 vCPUs (AMD EPYC, Intel Xeon).", "r²SCAN relaxation, 126 runs (168 atoms): 108 to 1,826 s each on 16 vCPUs (AMD EPYC, Intel Xeon).", "HSE06 single point, 4 runs (168 atoms): 455 to 894 s each on 16 vCPUs (AMD EPYC, Intel Xeon)."]}